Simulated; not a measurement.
{"formula": "CdGeP2", "space_group": "I-42d", "property": "point defect", "of": {"defect": "interstitial Ge"}, "method": {"name": "HSE06 supercell at one k-point, with the atoms held where r²SCAN left them after a search in PBEsol, and corrected for its size", "program": "VASP 6.6.1, with our DFT code for the band gap and the permittivities, and pydefect 0.10.1 for the correction", "known_error": "This sort of defect wasn't checked systematically, but donors' levels deeper than 0.1 eV were 0.3 eV from measured ones on average, and anion vacancies' 0.5 eV."}, "notes": ["Charges from +4 to 0 were calculated, in a supercell of 48 atoms whose images lie 10.6 Å apart. There, at one mean-value k-point, away from Γ, VASP relaxed 18 defect structures with PBEsol, and then, with r²SCAN, the best at each charge that the defect held. A relaxation stops, often at its first step in the second functional, once it is predicted to gain under 4 meV more in the first or 8 meV in the second, and that gain is counted. One that runs out of steps may have up to 50 meV left. The size correction (after Kumagai and Oba) uses a static permittivity of 13.2 to 13.3 by axis.", "The remaining notes are on the crystal's structure and ground state.", "The gap in r²SCAN is typically 20 to 30% too narrow, by our tests."], "caution": "Some of these results are doubtful; see the notes after them.", "structure": {"cell": {"a": 5.76, "c": 10.828}, "sites": [["Cd", "4a", 0, 0, 0], ["Ge", "4b", 0, 0, 0.5], ["P", "8d", 0.2834, 0.25, 0.125]], "relaxed_in": "r²SCAN", "starting_structure": "a measured one from the Crystallography Open Database"}, "values": {"host_band_gap_eV": 1.67, "stable_charges": [2, 0], "further_charges_may_be_stable": true, "transition_levels": [{"charges": "+2/0", "above_valence_band_eV": 0.84, "below_conduction_band_eV": 0.83}]}, "ground_state": {"method": "r²SCAN", "program": "our DFT code", "energy_above_hull_meV_per_atom": 0, "magnetic_order": "none"}, "notes_on_the_results": {"notes": ["VASP then ran HSE06 on four of the defect's structures and on the perfect cell, with the atoms held. Those are the states that were stable in r²SCAN or might become so, and the hybrid hasn't tested any other charge. The valence-band top is the perfect cell's highest level, moved by r²SCAN's step from its k-point to the true top, and the gap of 1.7 eV is HSE06's by our DFT code.", "As the Fermi level rises through the gap, the defect's charge goes from +2 to 0. (+2/0) lies 0.84 eV above the valence-band top and 0.83 eV below the conduction-band bottom. It takes more than one electron at once, but there the charge +1 lies 0.01 eV higher, so near that a negative U isn't shown. No negative state was found to be stable in the gap.", "Counting from the valence-band top, the study from r²SCAN's energies, in the same gap, has (+2/+1) at 0.73 eV; (+1/0) at 0.81 eV.", "At a charge of +2, it has 4 P at 2.47 to 2.50 Å, 1 Cd at 2.90 Å and 1 Ge at 3.00 Å. At a charge of 0, it has 1 P at 2.31 Å, 2 Ge at 2.39 to 2.47 Å and 1 Cd at 2.70 Å, and one P atom has moved 2.3 Å away from it.", "No run was made at a negative charge, since the search stops where PBEsol shows no level of the defect's own for more electrons, so such a state isn't ruled out.", "Only its likeliest places were calculated, so a lower one may have been missed. At a charge of 0 it has pushed one P so far that it may have taken that atom's site, and left that atom as the interstitial. The two may then cost less apart. Only the nearest neighbours are listed, so longer bonds may be left out."]}, "run_times": {"this_property": ["Our DFT code, r²SCAN single point (8 atoms, 75 k-points): 7 s on 4 vCPUs (Intel Xeon).", "Our DFT code, HSE06 single point with band energies (8 atoms, 75 k-points, bands at 3 k-points): 31 s on 16 vCPUs (AMD EPYC).", "Our DFT code, r²SCAN single point with band energies (8 atoms, 5×5×5 k-mesh, bands at 4 k-points): 11 s on 4 vCPUs (Intel Xeon).", "Our DFT code, r²SCAN DFPT Γ-point phonons, permittivity and Born charges with their ground state (8 atoms, 147 k-points, 256-point k-mesh for the field's response in a reduced basis): 2.2 min on 16 vCPUs (AMD EPYC).", "Our DFT code, r²SCAN DFPT permittivity and Born charges with their ground state (8 atoms, 600 k-points, 1,152-point non-uniform k-mesh for the field's response in a reduced basis): 15 min on 16 vCPUs (Intel Xeon).", "pydefect, finite-size charge corrections, 20 runs: 2 to 4 s each on 4 vCPUs (Intel Xeon), summing to 45 s.", "Its runs, timed or not, include those on the perfect crystal, and the semilocal search for the defect's structures."]}}